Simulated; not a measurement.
{"formula": "LiMnSnS4", "space_group": "Imma", "property": "magnetocrystalline anisotropy and orbital moments", "method": {"name": "r²SCAN with spin–orbit coupling, in the projected form, by second variation, without the spins' canting", "program": "dft", "known_error": "Our tests hardly cover such a crystal, and so don't give its error. r²SCAN has no unique form for spins that can tilt. On 60 random magnets with small cells, in the DFT code but with older PAW data and coarser k-meshes, the spin–orbit part in its multicollinear form, which we trust less, differed from the projected form's by a median of 21%, and had the other sign for 6."}, "notes": ["None of the insulators with first-row d³ or high-spin d⁵ ions that we set against measurement had a measured anisotropy over 0.3 meV per magnetic atom. Where the calculated one was larger, PBE and r²SCAN have differed by as much as a factor of two or three.", "The anisotropy is for 0 K, and includes the dipolar energy. We haven't tested the orbital moments against measurements.", "The remaining notes are on the crystal's structure and ground state.", "r²SCAN can choose the wrong magnetic order, or give one to a crystal that really has none."], "caution": "Some of these results are doubtful; see the notes after them.", "values": {"anisotropy_constant_MJ_per_m3": 0.48, "anisotropy_energy_meV_per_magnetic_atom": 0.42, "easy_axis": "c", "hard_axis": "a", "direction_is_clear_of_the_known_error": null, "orbital_moments_μB": {"spins along c": {"Mn": -0.003}, "spins along b": {"Mn": 0.005}}}, "structure": {"cell": {"a": 7.074, "b": 7.334, "c": 10.892}, "sites": [["Li", "4e", 0, 0.25, 0.6418], ["Mn", "4c", 0.25, 0.25, 0.25], ["Sn", "4a", 0, 0, 0], ["S", "8h", 0, 0.0303, 0.2391], ["S", "8i", 0.2529, 0.25, 0.4954]], "relaxed_in": "r²SCAN", "starting_structure": "a calculated one from the Alexandria database"}, "ground_state": {"method": "r²SCAN", "program": "dft", "energy_above_hull_meV_per_atom": 4, "magnetic_order": "antiferromagnetic"}, "notes_on_the_results": {"notes": ["In the calculated order, spins are opposed in all of the Mn–Mn pairs at 3.54 Å. The real crystal's pattern can be another.", "These values may be far off, even in sign, since it is an insulator whose Mn has 4 of one spin's d orbitals, and none of the other's, over 80% full.", "Spin–orbit coupling is added to the collinear state by second variation. In r²SCAN the spin moments within atomic spheres are Mn ±3.68 μB. Without spin–orbit coupling, and on a rough k-mesh, the gap is about 0.3 eV.", "The easiest direction comes out as c. Spins along b cost 0.42 meV per magnetic atom more, and along a, the hardest, 0.46. The barrier between the first two is K = 0.48 MJ/m³.", "In meV per magnetic atom, the energy along b less that along c is made of +0.42 from spin–orbit coupling in second variation and +0.00 from the dipolar fields between the atoms (without a sample's shape). Half the change in each element's spin–orbit energy is Li +0.00, Mn +0.45, Sn +0.02, S −0.05. That splits what two elements cause together equally between them, and would add up to the first part if second order were exact.", "Orbital moments are means over a site's atoms, projected on orthogonalised (Löwdin) atomic orbitals, in second variation, and positive where parallel to the atom's spin.", "The dipolar part is summed over the spin density of the run without spin–orbit coupling. It leaves out each atom's field on itself, taking an atom to be all the points that lie nearest to it. With touching spheres as the atoms, it would be +0.01 meV per magnetic atom, in place of +0.00.", "In its projected form, r²SCAN sees the spin density only along the direction that is being tested, so a tilt of the spins away from that direction has no exchange field. Symmetry lets the spins cant when they lie along some of these directions. The projected form leaves out the energy of that canting, which can exceed the whole anisotropy, and reverse its sign. Second variation in the multicollinear form, which includes canting but can also give an ion a false anisotropy, above all one of spin ½, would make the whole energy along b less that along c +0.50 meV per magnetic atom, in place of +0.42.", "The finest k-mesh has 512 points, with a smearing of 0.05 eV. The directions are compared by their free energies at that smearing. The PAW data and the cutoff, of 528 eV, are the defaults of the DFT code.", "The remaining notes are on the crystal's structure and ground state.", "Calculated moments can open a gap as narrow as this crystal's in one that is really a metal, as r²SCAN's do in TaSe₂, though a real gap may also be wider."]}, "run_times": {"this_property": ["r²SCAN single point (14 atoms, 4×4×4 k-mesh, spin-polarised): 37 s on 4 vCPUs (Intel Xeon).", "NumPy and SciPy, dipolar sum over the spin density: 15 s on 4 vCPUs (Intel Xeon).", "r²SCAN single point with force-theorem magnetic anisotropy, continued from the converged state, 2 runs (14 atoms, 4×4×4 k-mesh, 8×8×8 k-mesh for the non-self-consistent bands, spin-polarised): 5.8 to 6.9 min each on 4 vCPUs (Intel Xeon).", "Together these used 54 vCPU-minutes."]}}